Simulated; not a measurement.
{"formula": "Cd4TeSe3", "space_group": "Pmm2", "property": "point defect", "of": {"defect": "Tb on Cd's site", "site": ["Cd", "1b", 0, 0.5, 0.038]}, "method": {"name": "HSE06 supercell at one k-point, with the atoms held where r²SCAN+rVV10 left them after a search in PBEsol, and corrected for its size, with the 4f electrons of Tb held in the core, as many as Tb³⁺ has", "program": "VASP 6.6.1, with our DFT code for the band gap and the permittivities, and pydefect 0.10.1 for the correction", "known_error": "This sort of defect wasn't checked systematically, but donors' levels deeper than 0.1 eV were 0.3 eV from measured ones on average, and anion vacancies' 0.5 eV; any level at which the 4f shell of Tb gains or loses an electron is missing, and so is any charge that needs one."}, "notes": ["Charges from +1 to −1 were calculated, in a supercell of 48 atoms whose images lie 10.7 Å apart. There, at one mean-value k-point, away from Γ, VASP relaxed 13 defect structures with PBEsol, and then, with r²SCAN+rVV10, the best at each charge that the defect held. A relaxation stops, often at its first step in the second functional, once it is predicted to gain under 4 meV more in the first or 8 meV in the second, and that gain is counted. One that runs out of steps may have up to 50 meV left. The size correction (after Kumagai and Oba) uses a static permittivity of 10.1 to 10.2 by axis. Of three sites it is on the one that is lowest at a charge of +1, by 0.19 and 0.37 eV in PBEsol. Its other charges were started only there, and on another site its levels may differ.", "Only the nearest neighbours are listed, so longer bonds may be left out.", "A shallow level's depth isn't the hybrid's own, since the model takes its mass and permittivity from the study in r²SCAN.", "The remaining notes are on the crystal's structure and ground state.", "Without spin–orbit coupling, a narrow gap in r²SCAN+rVV10 of a compound of Sb, Te, Hg or Tl can be too wide as well as too narrow.", "With spin–orbit coupling a gap in r²SCAN+rVV10 is usually too narrow, so it needn't be nearer the real one than the gap without."], "caution": "Some of these results are doubtful; see the notes after them.", "structure": {"cell": {"a": 4.391, "b": 8.786, "c": 6.187}, "sites": [["Cd", "1a", 0, 0, 0], ["Cd", "1b", 0, 0.5, 0.038], ["Cd", "2h", 0.5, 0.2616, 0.5377], ["Te", "1c", 0.5, 0, 0.2792], ["Se", "1d", 0.5, 0.5, 0.278], ["Se", "2g", 0, 0.2585, 0.7789]], "relaxed_in": "r²SCAN+rVV10", "starting_structure": "a calculated one from the Materials Project"}, "values": {"host_band_gap_eV": 1.28, "stable_charges": [1, 0], "transition_levels": [{"charges": "+1/0", "above_valence_band_eV": 1.27, "below_conduction_band_eV": 0.01, "kind": "shallow donor"}]}, "ground_state": {"method": "r²SCAN+rVV10", "program": "our DFT code", "energy_above_hull_meV_per_atom": 8, "magnetic_order": "none"}, "notes_on_the_results": {"notes": ["VASP then ran HSE06 on two of the defect's structures and on the perfect cell, with the atoms held. Those are the states that were stable in r²SCAN or might become so, and the hybrid hasn't tested any other charge. The valence-band top is the perfect cell's highest level, moved by r²SCAN's step from its k-point to the true top, and the gap of 1.3 eV is HSE06's by our DFT code. These values leave out spin–orbit coupling, which narrows the ground state's gap by 0.12 eV.", "As the Fermi level rises through the gap, the defect's charge goes from +1 to 0. (+1/0) is shallow: no deeper state of its electron was found, and a hydrogen-like model with a calculated band mass of 0.11 free-electron masses binds it by roughly 0.014 eV. No negative state was found to be stable in the gap.", "Counting from the valence-band top, the study from r²SCAN+rVV10's energies, in the same gap, has (+1/0) shallow, about 0.014 eV from the conduction-band bottom by a hydrogen-like model.", "At a charge of +1, it has 4 Se at 2.74 Å, where Cd had 4 Se at 2.65 Å.", "In HSE06 some of the charge is in a band at a charge of 0, so that state is left out.", "The 4f electrons of Tb are held in the core, so any band edge, level or trapping that they would bring is left out. At a charge of −1 the extra electrons spread widely from each of the search's usual starting structures that settled in PBEsol, whose conduction band lies too low. So four distorted starting structures were relaxed again at a k-point where that band lies 0.54 eV higher. The lowest structure that kept those electrons localised was relaxed in r²SCAN+rVV10 at the usual k-point, and kept them there too.", "These further numbers aren't settled. A state at a charge of 0 isn't counted, since some of the charge is in a band. If it is counted, then by HSE06's own states, at +1 and 0, (+1/0) lies 0.92 eV inside the conduction band. The energy of so spread an electron depends on the cell. At its one k-point, the perfect crystal's lowest empty level lies 1.19 eV above the conduction-band bottom, and the electron gains up to 0.09 eV by exchange with itself."]}, "run_times": {"this_property": ["Our DFT code, r²SCAN single point, 2 runs (8 atoms): 9 s (54 k-points) and 18 s (144 k-points) on 4 vCPUs (Intel Xeon 6975P-C).", "Our DFT code, r²SCAN single point with band energies, 3 runs (8 atoms): from 12 s (96 k-points, bands at 4 k-points) to 24 s (108 k-points, bands at 4 k-points) on 4 vCPUs, summing to 55 s.", "Our DFT code, HSE06 single point (8 atoms, 90 k-points): 1.7 min on 16 vCPUs (AMD EPYC).", "Our DFT code, r²SCAN DFPT Γ-point phonons, permittivity and Born charges with their ground state (8 atoms, 96 k-points, 350-point k-mesh for the density and further k-points of its own for the field's response): 2.7 min on 16 vCPUs (Intel Xeon).", "pydefect, finite-size charge corrections, 14 runs: 2 to 3 s each on 4 vCPUs (AMD EPYC), summing to 33 s.", "Its runs, timed or not, include those on the perfect crystal, and the semilocal search for the defect's structures."]}}